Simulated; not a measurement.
{"formula": "V6Cr5Ga", "space_group": "Immm", "property": "Bader charges", "method": {"name": "r²SCAN, with Bader's analysis of the density", "program": "our DFT code", "known_error": "In our tests on over 100 crystals, our DFT code's and VASP's mean charges of an element differed by 0.01 e in the median, and by about 0.3 e at most, in perchlorates, where our DFT code's match a calculation with all the electrons."}, "notes": ["Sites are numbered by element in the order of the structure's list, and are given only where an element's atoms differ by 0.05 e or more.", "A Bader charge is not an oxidation state: in a salt it's usually smaller, and in an alloy it also counts how the atoms share the space.", "Our own script averages the atoms' charges, and gives any maximum of the density on a bond between two like atoms of a non-metal or metalloid to those atoms.", "Electrons between the atoms, as in an electride, count as an atom's unless the density has a maximum there.", "The remaining notes are on the crystal's structure and ground state.", "r²SCAN puts the magnetic metals Cr, Fe and Co too low in energy beside many of their compounds, so one that has been made can seem unstable, most of all where that element is among its competing phases.", "r²SCAN can give a metal moments that are too large, or that the real one lacks, and can choose the wrong order."], "values": {"mean_charges_e": {"V": 0.5, "Cr": -0.41, "Ga": -0.96}, "charges_of_unlike_sites_e": {"Cr1": -0.47, "Cr2": -0.4, "Cr3": -0.39}, "mean_basin_volumes_Å3": {"V": 11.5, "Cr": 13.9, "Ga": 16.5}}, "structure": {"cell": {"a": 4.152, "b": 5.955, "c": 12.525}, "sites": [["V", "4g", 0, 0.234, 0], ["V", "8l", 0, 0.2556, 0.3299], ["Cr", "2b", 0, 0.5, 0.5], ["Cr", "4i", 0, 0, 0.1683], ["Cr", "4j", 0.5, 0, 0.3392], ["Ga", "2c", 0.5, 0.5, 0]], "relaxed_in": "r²SCAN", "starting_structure": "a calculated one from the Alexandria database"}, "ground_state": {"method": "r²SCAN", "program": "our DFT code", "energy_above_hull_meV_per_atom": 64, "magnetic_order": "ferrimagnetic"}, "run_times": {"this_property": ["Our DFT code, r²SCAN single point with Bader charges (12 atoms, 560 k-points, spin-polarised): 71 s on 16 vCPUs (AMD EPYC)."]}}